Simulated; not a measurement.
{"formula": "V12Al3Sn", "space_group": "Pmmm", "property": "magnetic ground state among collinear orders", "method": {"name": "r²SCAN", "program": "dft", "known_error": "On metals of V to Ni other than oxides and halides in our tests, it told rightly whether a magnet has a net moment or is an antiferromagnet in 82 of 96, made strong magnets' net moments 14% too large on average, and gave moments to 13 of 22 that have no magnetic order. Its competing phases and elements may have used any of our builds. Put on one zero, their energies agreed within 0.13 meV per atom in nine of ten, but about one magnetic run in fifty ended in another state."}, "notes": ["The moments are spins alone, and a site's is that within a sphere whose radius is about 0.4 of its atom's shortest bond.", "A label such as V1 counts that element's sites, in the structure's order.", "The values with spin–orbit coupling rest on a further run, with no atom moved and the spins started along c. All the others leave it out.", "Plain r²SCAN's moments in the antiferromagnetic metals that we tested were about right where the measured ones are large, but 1 to 2 μB too high where those are about 2 μB or less. Plain r²SCAN also gives moments, small or large, to many metals that have no magnetic order."], "caution": "Some of these results are doubtful; see the notes after them.", "structure": {"cell": {"a": 4.873, "b": 4.867, "c": 9.644}, "sites": [["V", "2i", 0.2603, 0, 0], ["V", "2j", 0.2401, 0, 0.5], ["V", "2r", 0, 0.5, 0.1248], ["V", "2r", 0, 0.5, 0.3687], ["V", "4v", 0.5, 0.2397, 0.2419], ["Al", "1f", 0.5, 0.5, 0], ["Al", "2q", 0, 0, 0.2494], ["Sn", "1h", 0.5, 0.5, 0.5]], "relaxed_in": "r²SCAN", "starting_structure": "a calculated one from the Alexandria database"}, "values": {"magnetic_order": "antiferromagnetic", "kind_of_order_is_decided_in_this_method": true, "net_moment_μB_per_formula_unit": 0.0, "site_moments_μB": {"V1": [0.91, -0.91], "V2": [1.09, -1.09], "V3": [0.99, -0.99], "V4": [0.92, -0.92], "V5": [0.33, -0.33]}, "with_spin_orbit": {"sizes_of_spin_moments_μB": {"V": {"from": 0.34, "to": 1.09}}}, "without_it_on_the_same_k_points": {"sizes_of_spin_moments_μB": {"V": {"from": 0.34, "to": 1.09}}}, "list_of_orders": [{"order": "spins opposed in all of the V2–V2 pairs at 2.25 Å, all of the V3–V4 pairs at 2.30 Å, none of the V1–V1 pairs at 4.84 Å and all at 4.86 Å (0.5 to 0.9 μB on only 2/3 of the V)", "energy_meV_per_magnetic_atom": -8.5}, {"order": "spins opposed in all of the V2–V2 pairs at 2.25 Å, all of the V5–V5 pairs at 2.30 Å, none at 2.56 Å, none of the V1–V1 pairs at 4.84 Å and all at 4.86 Å (0.3 to 0.8 μB on only 5/6 of the V)", "energy_meV_per_magnetic_atom": -7.3}, {"order": "spins opposed in all of the V2–V2 pairs at 2.25 Å, all of the V3–V4 pairs at 2.30 Å, all of the V5–V5 pairs at 2.30 Å, all at 2.56 Å, none of the V1–V1 pairs at 4.84 Å and none at 4.86 Å (0.3 to 0.7 μB on V)", "energy_meV_per_magnetic_atom": -2.9}, {"order": "parallel spins (0.3 μB on only 1/3 of the V)", "energy_meV_per_magnetic_atom": 0}]}, "ground_state": {"method": "r²SCAN", "program": "dft", "energy_above_hull_meV_per_atom": 86}, "notes_on_the_results": {"notes": ["By their coarse meshes of k-points, the list's energies can be several meV off.", "Spins are opposed in all of the V1–V1 pairs at 2.34 Å and in all of the V2–V2 pairs at 2.34 Å.", "This is the lowest state found from 47 collinear starts. The list's distances and energies, per magnetic atom, are from rougher runs with fewer k-points, on the structure relaxed from parallel spins. The order that ends lowest has all of V2–V2 at 2.25 Å, all of V3–V4 at 2.30 Å, all of V5–V5 at 2.30 Å, none at 2.56 Å, none of V1–V1 at 4.84 Å and all at 4.86 Å opposed. With the two compared states relaxed and with the full k-points, this state lies 17.9 meV per magnetic atom below parallel spins. The list leaves out further states, from −2.3 up. The atoms that count as magnetic here are 2/3 of the V.", "In its magnetic order, a distortion shifts atoms by up to 0.02 Å, which is averaged out in the structure that is given."]}}